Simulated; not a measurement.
{"formula": "MnAu4", "space_group": "C2/m", "property": "magnetocrystalline anisotropy and orbital moments", "method": {"name": "r²SCAN with spin–orbit coupling, in the projected form, by second variation, summed by tetrahedra", "program": "dft", "known_error": "On 20 ferromagnetic metals in our tests, given their measured structures and orders, it had the measured easy direction for 16 and the anisotropy constant within a factor of two for 10, but another order can reverse its sign. r²SCAN has no unique form for spins that can tilt. On 60 random magnets with small cells, in the DFT code but with smearing, older PAW data and coarser k-meshes, the spin–orbit part in its multicollinear form, which we trust less, differed from the projected form's by a median of 21%, and had the other sign for 6. In the projected form, second variation came within 10% of self-consistent runs for 56 of the 58 of those that had both."}, "notes": ["The anisotropy field is 2K/M, the magnetic hardness is √(K/μ₀M²), and the bound on the energy product is for a coercivity as large as that field.", "With so heavy an element, second variation can be a third off a self-consistent result.", "The anisotropy is for 0 K, and includes the dipolar energy. We haven't tested the orbital moments against measurements.", "An element's sites are numbered as they come in the structure.", "The remaining notes are on the crystal's structure and ground state.", "r²SCAN can give a metal moments that are too large, or that the real one lacks, and can choose the wrong order."], "caution": "The crystal's structure or ground state is in some doubt; see the notes after the results.", "values": {"anisotropy_constant_MJ_per_m3": 0.11, "anisotropy_energy_meV_per_magnetic_atom": 0.062, "easy_axis": "[−0.22 0 1]", "hard_axis": "[1 0 0.90]", "direction_is_clear_of_the_k_point_error": true, "anisotropy_field_T": 0.49, "magnetic_hardness_parameter": 0.64, "bound_on_the_energy_product_kJ_per_m3": 70, "spin_magnetisation_T": 0.59, "orbital_moments_μB": {"spins along [−0.22 0 1]": {"Mn": 0.003, "Au1": 0.006, "Au2": 0.012}, "spins along b": {"Mn": 0.001, "Au1": 0.01, "Au2": 0.011}}}, "measured": ["Measured on Au4Mn (I4/m): magnetic anisotropy constant 0.3 MJ/m³ (uniaxial constant Ku, extrapolated to 0 K, torque magnetometry).", "Measured on Au4Mn (Ni4Mo type (ordered), I4/m): magnetic anisotropy constant 0.3 MJ/m³ (single crystal, 0 K, uniaxial, easy axis c, at absolute zero, twinned crystal, torque method).", "Measured on Au4Mn (I4/m): saturation moment per atom 0.83 μB (macroscopic magnetization).", "Measured on MnAu4 (Ni4Mo type, I4/m): saturation moment per atom 0.83 μB (extrapolated to 0 K)."], "structure": {"cell": {"a": 7.519, "b": 4.907, "c": 4.987, "beta": 109.83}, "sites": [["Mn", "2a", 0, 0, 0], ["Au", "4i", 0.1975, 0, 0.5989], ["Au", "4i", 0.3978, 0, 0.1935]], "relaxed_in": "r²SCAN", "starting_structure": "a calculated one from the Alexandria database"}, "ground_state": {"method": "r²SCAN", "program": "dft", "energy_above_hull_meV_per_atom": 43, "magnetic_order": "ferromagnetic"}, "notes_on_the_results": {"notes": ["Spin–orbit coupling is added to the collinear state by second variation. In r²SCAN the spin moments within atomic spheres are Mn 4.29 μB.", "The easiest direction is [−0.22 0 1]. Spins along b cost 0.062 meV per magnetic atom more, and along [1 0 0.90], the hardest, 0.096. The barrier between the first two is K = 0.115 MJ/m³, to within about 0.054 from the k-points and how they are summed.", "In meV per magnetic atom, the energy along b less that along [−0.22 0 1] is made of +0.061 from spin–orbit coupling in second variation with smearing, +0.006 from removing the smearing and −0.005 from the dipolar fields between the atoms (without a sample's shape). Half the change in each element's spin–orbit energy is Mn −0.038, Au +0.102. That splits what two elements cause together equally between them, and would add up to the first part if second order were exact.", "Orbital moments are means over a site's atoms, projected on orthogonalised (Löwdin) atomic orbitals, in second variation, and positive where parallel to the atom's spin.", "The dipolar part is summed over the spin density of the run without spin–orbit coupling. It leaves out each atom's field on itself, taking an atom to be all the points that lie nearest to it.", "In its projected form, r²SCAN sees the spin density only along the direction that is being tested, so a tilt of the spins away from that direction has no exchange field.", "The finest k-mesh has 12,960 points. The directions' energies are summed on it by tetrahedra, which have no smearing but converge more slowly with the k-mesh. The density, the spin and orbital moments and the elements' shares have a Gaussian smearing of 0.1 eV. The PAW data and the cutoff, of 528 eV, are the defaults of the DFT code.", "The remaining notes are on the crystal's structure and ground state.", "The crystal lies 43 meV per atom above another structure of this formula, one from the Materials Project in space group I4/m."]}, "run_times": {"this_property": ["r²SCAN single point (5 atoms, 480 k-points, spin-polarised): 23 s on 4 vCPUs (Intel Xeon).", "NumPy and SciPy, dipolar sum over the spin density: 2 s on 4 vCPUs (Intel Xeon).", "r²SCAN single point with force-theorem magnetic anisotropy, continued from the converged state, 2 runs (5 atoms, 480 k-points, spin-polarised): 4.2 min (3,840-point k-mesh for the non-self-consistent bands) and 9.8 min (12,960-point k-mesh for the non-self-consistent bands) on 4 vCPUs (Intel Xeon).", "Together these used 58 vCPU-minutes."]}}